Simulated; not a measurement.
{"formula": "LuNbO4", "space_group": "P2/c", "property": "point defect", "of": {"defect": "O vacancy", "site": ["O", "4g", 0.2605, 0.4403, 0.9799]}, "method": {"name": "r²SCAN supercell at one k-point, searched from several starting structures in PBEsol, relaxed in VASP, given its energies by single points in our DFT code, corrected for its size, and set against HSE06's band edges", "program": "VASP 6.6.1 for the supercells' structures, with our DFT code for their energies, our DFT code for the band edges and the permittivity, and pydefect 0.10.1 for the correction", "known_error": "Seven anion vacancies' levels were 0.6 eV from measured ones on average; formation energies were 0.5 eV off for Schottky and Frenkel pairs, nearly all in halides, and a like calculation of neutral oxygen vacancies was 0.8 eV off. All those tests but the oxygen vacancies' had VASP's energies for the supercells, and not our DFT code's. The cells weren't relaxed again in our DFT code, which would usually change the energies only slightly. A capture's relaxation and emission peak are more sensitive to that."}, "notes": ["The remaining notes are on the crystal's structure and ground state.", "In a wide-gap oxide of Ti, V, Nb, Ta, Mo or W, the gap in r²SCAN is typically 0 to 15% below the measured edge of absorption, by our tests."], "caution": "Some of these results are doubtful; see the notes after them.", "structure": {"cell": {"a": 5.051, "b": 5.358, "c": 5.246, "beta": 95.29}, "sites": [["Lu", "2e", 0, 0.2409, 0.25], ["Nb", "2f", 0.5, 0.7088, 0.25], ["O", "4g", 0.2503, 0.0744, 0.5891], ["O", "4g", 0.2605, 0.4403, 0.9799]], "relaxed_in": "r²SCAN", "starting_structure": "a calculated one from the Materials Project"}, "values": {"host_band_gap_eV": 4.97, "stable_charges": [2, 1, 0], "further_charges_may_be_stable": true, "transition_levels": [{"charges": "+2/+1", "above_valence_band_eV": 3.66, "below_conduction_band_eV": 1.31}, {"charges": "+1/0", "above_valence_band_eV": 3.75, "below_conduction_band_eV": 1.22}], "formation_energy_with_fermi_level_at_valence_band_top_eV": {"+2": -5.75, "+1": -2.09, "0": 1.66}, "formation_energy_with_fermi_level_in_mid_gap_eV": -0.78, "growth_for_these_energies": {"favours_the_defect": "most", "chemical_potentials_from_elements_at_0_K_eV": {"O": -4.29}, "in_equilibrium_with": ["solid Lu₂O₃ from the Materials Project", "solid NbO from the Materials Project"]}, "opposite_growth": {"chemical_potentials_from_elements_at_0_K_eV": {"O": -1.1}, "in_equilibrium_with": ["O₂ gas at 1000 K and 1 bar"], "adds_to_formation_energy_eV": 3.19}, "unpaired_electrons": {"+2": 0, "+1": 1, "0": 0}, "capture_of_a_carrier": {"charge_before": 1, "captures": "hole", "zero_phonon_line_eV": 3.66, "relaxation_energy_eV": 1.44, "mean_phonon_energy_meV": 47, "huang_rhys_factor": 31.0, "classical_barrier_to_nonradiative_capture_eV": 0.85, "emission_peak_if_radiative_eV": 2.22, "emission_width_at_300_K_eV": 0.72}}, "ground_state": {"method": "r²SCAN", "program": "our DFT code", "energy_above_hull_meV_per_atom": 0, "magnetic_order": "none"}, "notes_on_the_results": {"notes": ["Charges from +2 to 0 were calculated, in a supercell of 96 atoms whose images lie 10.7 Å apart. There, at one mean-value k-point, away from Γ, VASP relaxed seven defect structures with PBEsol, and then, with r²SCAN, the best at each charge that the defect held. A relaxation stops, often at its first step in the second functional, once it is predicted to gain under 4 meV more in the first or 8 meV in the second, and that gain is counted. One that runs out of steps may have up to 50 meV left. The size correction (after Kumagai and Oba) uses a static permittivity of 15 to 23 by axis. Of two sites it is on the one that is lowest at a charge of +2, by 0.44 eV in PBEsol. Its other charges were started only there, and on another site its levels may differ.", "Aligned by the mean electrostatic potential, HSE06's valence-band top lies 0.74 eV below r²SCAN's, and its conduction-band bottom 0.44 eV above r²SCAN's, whose gap is 3.80 eV with the supercell's settings. Unless it is said below, a deep level stays put while those edges move, so its depth changes by that edge's shift.", "The formation energies and levels are from single points in our DFT code with r²SCAN, at the same k-point, on the structures that VASP relaxed: the perfect cell's and the defect's at charges of +2, +1 and 0. The elements' energies are our DFT code's too, as the chemical potentials are. The structures, the spins, the orbitals that decide which states count and the relaxation that follows a capture are VASP's. So are r²SCAN's own gap and band edges above, and the energy by which the perfect crystal traps a carrier, which therefore compares only roughly with the energies here.", "At a charge of +2, its 2 nearest Nb (at first 1.96 to 2.29 Å away) move by 0.1 to 0.4 Å outwards, and its nearest Lu (at first 2.29 Å away) moves about 0.15 Å outwards. At a charge of +1, with one unpaired electron and 73% of the atoms' spin on one Nb, its 2 nearest Nb (at first 1.96 to 2.29 Å away) move about 0.1 Å outwards, and its nearest Lu (at first 2.29 Å away) moves about 0.1 Å outwards. At a charge of 0, its 2 nearest Nb (at first 1.96 to 2.29 Å away) move about 0.05 Å inwards, and its nearest Lu (at first 2.29 Å away) moves about 0.05 Å outwards.", "At a charge of +1 the defect can capture a hole from the valence-band top, which frees 3.66 eV. The atoms then move, by 5.0 amu^½ Å in mass-weighted distance, and give 1.44 eV to phonons, so the emission peaks at 2.22 eV. Of that relaxation, 0.31 eV is the correction for the cell's size, mostly for the ions' polarisation beyond it. The motion and its forces are only those within the cell. By the forces that set off that motion, the phonons' mean energy is 47 meV, and so the Huang–Rhys factor is 31. That makes the band 0.61 eV wide at half its height in the cold, and 0.72 eV at 300 K. The two states' parabolas cross 0.85 eV up, which is the classical barrier to capture without light. Any error in HSE06's gap passes into these energies. Stiff modes rule the phonons' mean energy, so the Huang–Rhys factor is a lower bound. The hole is taken from its band's edge, though by this method it first traps itself in this crystal, by 0.40 eV, which would lower the zero-phonon line by as much. In our tests in GaN, this method's emission peaks were 0.15 to 0.9 eV too low.", "No run was made at a negative charge, since the search stops where PBEsol shows no level of the defect's own for more electrons, so such a state isn't ruled out.", "O₂ is taken as no richer than at 1000 K and 1 bar, and all else is at 0 K. With the Fermi level less than 2.88 eV above the valence-band top its energy is below zero, so it would form until it had pushed the Fermi level back.", "The charge +1 is stable by only 0.04 eV, which is within this method's error, so it may not be stable at all. In such a compound of Nb, HSE06's gap may be too wide as well as too narrow, and the levels' depths err with it. The edges' error also passes into the formation energies of charged states, and of those with a shallow or localised carrier.", "Another form of this crystal is 5 meV per atom lower, so this one may be unstable to a distortion that this supercell can't hold."]}, "run_times": {"this_property": ["Our DFT code, r²SCAN single point (12 atoms, 72 k-points): 8 s on 4 vCPUs (Intel Xeon).", "Our DFT code, HSE06 single point with band energies (12 atoms, 40 k-points, bands at 3 k-points): 52 s on 16 vCPUs (AMD EPYC).", "Our DFT code, r²SCAN single point with band energies (12 atoms, 160 k-points, bands at 4 k-points): 13 s on 4 vCPUs (Intel Xeon).", "Our DFT code, r²SCAN DFPT Γ-point phonons, permittivity and Born charges with their ground state (12 atoms, 72 k-points, further k-points of its own for the field's response): 25 s on 16 vCPUs (AMD EPYC).", "pydefect, finite-size charge corrections, 9 runs: 2 to 4 s each on 4 vCPUs (AMD EPYC), summing to 24 s.", "Our DFT code, r²SCAN single point, 4 runs (1 k-point): from 49 s (96 atoms) to 2.2 min (95 atoms, spin-polarised, charged cell) on 4 vCPUs (Intel Xeon), summing to 5.5 min.", "Its runs, timed or not, include those on the perfect crystal, and any on an element, but not those behind its hull of competing phases."]}}